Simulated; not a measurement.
{"formula": "ZnGeP2", "space_group": "I-42d", "property": "surface energy and band edges", "of": {"face": "(0 0 1)", "terminations": ["ZnGe, with 2 P at 1.34 Å beneath it as cut", "2 P, with ZnGe at 1.34 Å beneath it as cut"]}, "method": {"name": "r²SCAN on a slab", "program": "dft"}, "notes": ["The cut breaks 6.7 Ge–P (2.33 Å) and 6.7 Zn–P (2.36 Å) bonds per nm², for the two new faces together.", "The slab's two sides differ, so its energy and stress are their means, and any pair of numbers is in the order of the terminations.", "The slab is bare and stoichiometric. A learned potential (PET-OMat) chose its cut.", "The remaining notes are on the crystal's structure and ground state.", "The gap in r²SCAN is typically 20 to 30% too narrow, by our tests."], "caution": "Some of these results are doubtful; see the notes after them.", "structure": {"cell": {"a": 5.447, "c": 10.73}, "sites": [["Zn", "4a", 0, 0, 0], ["Ge", "4b", 0, 0, 0.5], ["P", "8d", 0.2542, 0.25, 0.125]], "relaxed_in": "r²SCAN", "starting_structure": "a measured one from the Crystallography Open Database", "slab": {"atoms": 64, "thickness_A": 21.5, "surface_cell": {"a": 7.7, "b": 7.7, "gamma": 90.0}}}, "values": {"mean_surface_energy_J_per_m2": null, "ionisation_energy_eV": null, "electron_affinity_eV": null}, "ground_state": {"method": "r²SCAN", "program": "dft", "energy_above_hull_meV_per_atom": 0, "magnetic_order": "none"}, "notes_on_the_results": {"notes": ["As cut, the slab has an electric field inside, from a polar cut or from charge that passes between its sides, and it wasn't relaxed. Another termination of this face needn't have one. Such a field tilts a slab's levels, and makes its energy depend on its thickness. So its figures are unreliable, and none is given as a value.", "The remaining notes are on the crystal's structure and ground state.", "Learned potentials relaxed some other structures of this formula and put them higher, and DFT didn't calculate them, so one may still be lower."], "on_the_method": {"known_error": "None applies, since it gives no value."}}, "run_times": {"this_property": ["The learned potential PET-OMat, first guess at the structure, which DFT may not use (8 atoms): 9 s on 4 vCPUs (Intel Xeon).", "The learned potential PET-OMat, screening and relaxations of candidate slabs, 3 runs (at most 128 atoms): from 64 s (1 face) to 6.1 min (13 faces) on 16 vCPUs (AMD EPYC), summing to 8.4 min.", "r²SCAN relaxation in a fixed cell, 11 runs (cell with vacuum): from 40 s (24 atoms, 9 k-points, 3 steps) to 26 min (80 atoms, 12 k-points, 6 steps) on 16 vCPUs, summing to 76 min.", "r²SCAN single point, 10 runs: from 10 s (8 atoms, 80 k-points) to 2.3 min (8 atoms, 1,260 k-points) on 4 vCPUs, summing to 7.5 min.", "r²SCAN single point, 21 runs: from 20 s (24 atoms, 16 k-points, cell with vacuum) to 50 min (80 atoms, 54 k-points, cell with vacuum) on 16 vCPUs, summing to 1.8 h.", "r²SCAN single point with band energies, 4 runs (cell with vacuum): from 3.3 min (40 atoms, 16 k-points, bands at 20 k-points) to 17 min (80 atoms, 8 k-points, bands at 18 k-points) on 16 vCPUs, summing to 41 min.", "r²SCAN single point with band energies, 2 runs (8 atoms, bands at 1 k-point): 6 s (75 k-points) and 7 s (5×5×5 k-mesh) on 4 vCPUs (Intel Xeon).", "HSE06 single point with band energies (8 atoms, 5×5×5 k-mesh, bands at 3 k-points): 1.7 min on 16 vCPUs (Intel Xeon).", "HSE06 single point, 5 runs (cell with vacuum): from 2.0 min (24 atoms, 4 k-points) to 25 min (48 atoms, 6 k-points) on 16 vCPUs, summing to 69 min.", "Together these used 81 vCPU-hours.", "These runs were for 6 cuts of its faces together."]}}